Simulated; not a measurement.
{"formula": "ThMgIr2H6", "space_group": "R-3m", "property": "Mössbauer parameters", "of": {"nucleus": "193Ir"}, "method": {"name": "r²SCAN", "program": "dft", "known_error": "These runs use's own PAW data, which differ from the ground state's."}, "notes": ["Spin–orbit coupling is left out, which can move the gradients at and beside Th and Ir. In our tests it moved some heavy elements' by next to nothing, and Bi's in Bi₂Se₃ by over half.", "The remaining notes are on the crystal's structure and ground state.", "With spin–orbit coupling a gap in r²SCAN is usually too narrow, so it needn't be nearer the real one than the gap without."], "values": {"sites": {"Ir": {"isomer_shift_mm_per_s": 0.14, "quadrupole_splitting_mm_per_s": -0.7, "Vzz_1e21_V_per_m2": -4.56, "asymmetry": 0, "Vzz_axis": "along c"}}}, "structure": {"cell": {"a": 4.582, "c": 15.84}, "sites": [["Th", "3a", 0, 0, 0], ["Mg", "3b", 0, 0, 0.5], ["Ir", "6c", 0, 0, 0.2128], ["H", "18h", 0.1612, 0.8388, 0.396]], "relaxed_in": "r²SCAN", "starting_structure": "a calculated one from the Alexandria database"}, "ground_state": {"method": "r²SCAN", "program": "dft", "energy_above_hull_meV_per_atom": 0, "magnetic_order": "none"}, "notes_on_the_results": {"notes": ["The parameters are for atoms at rest. Velocities are for the γ ray of 73 keV. The splitting has the sign of eQVzz, for the ground level's tabulated quadrupole moment Q of +751 mb (Stone, IAEA, INDC(NDS)-0833, 2021).", "By Löwdin's projections in the DFT code, Ir's d orbitals hold 8.09 electrons, and dxy + dx²−y² − (dxz + dyz)/2 − dz² is −0.07, with z along the axis of Vzz. These counts move charge from anions to cations, so they compare only between sites with like neighbours, and to about 0.03 electron. A positive imbalance makes Vzz more positive, but uneven p orbitals, which aren't counted, often outweigh it.", "The isomer shift is against Ir metal, from the density at the nucleus by a straight line that is fitted to the measured shifts of 7 sites. So few sites make the known error itself unsure, and five of them are complex ions, which we calculated in salts of our own choice.", "The remaining notes are on the crystal's structure and ground state.", "At its size, the gap in r²SCAN is typically 20 to 40% too narrow, by our tests, and can be under half the real one."]}, "run_times": {"this_property": ["r²SCAN single point with electric field gradients (10 atoms, 448 k-points): 27 s on 4 vCPUs (Intel Xeon).", "r²SCAN single point (10 atoms, 448 k-points): 4 s on 4 vCPUs (AMD EPYC).", "Together these used 2.1 vCPU-minutes."]}}